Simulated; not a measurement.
{"formula": "FePd3Zn2", "space_group": "P4/mmm", "property": "magnetic ground state among collinear orders", "method": {"name": "r²SCAN", "program": "dft", "known_error": "On metals of V to Ni other than oxides and halides in our tests, it told rightly whether a magnet has a net moment or is an antiferromagnet in 82 of 96, made strong magnets' net moments 14% too large on average, and gave moments to 13 of 22 that have no magnetic order. Its competing phases and elements may have used any of our builds. Put on one zero, their energies agreed within 0.13 meV per atom in nine of ten, but about one magnetic run in fifty ended in another state."}, "notes": ["The moments are spins alone, and a site's is that within a sphere whose radius is about 0.4 of its atom's shortest bond.", "A label such as Pd2 counts that element's sites, in the structure's order.", "r²SCAN puts the magnetic metals Cr, Fe and Co too low in energy beside many of their compounds, so one that has been made can seem unstable, most of all where that element is among its competing phases.", "Plain r²SCAN's moments in the antiferromagnetic metals that we tested were about right where the measured ones are large, but 1 to 2 μB too high where those are about 2 μB or less. Plain r²SCAN also gives moments, small or large, to many metals that have no magnetic order."], "caution": "Some of these results are doubtful; see the notes after them.", "structure": {"cell": {"a": 2.833, "c": 10.378}, "sites": [["Fe", "1a", 0, 0, 0], ["Pd", "1d", 0.5, 0.5, 0.5], ["Pd", "2h", 0.5, 0.5, 0.1689], ["Zn", "2g", 0, 0, 0.3345]], "relaxed_in": "r²SCAN", "starting_structure": "a calculated one from the Alexandria database"}, "values": {"magnetic_order": "antiferromagnetic", "kind_of_order_is_decided_in_this_method": false, "net_moment_μB_per_formula_unit": 0.0, "site_moments_μB": {"Fe": [3.36, -3.36], "Pd2": [0.19, -0.19]}, "list_of_orders": [{"order": "parallel spins", "energy_meV_per_magnetic_atom": 0}, {"order": "the ground state's order (spins opposed in none of the Fe–Fe pairs at 2.84 Å, none at 4.02 Å and all at 10.33 Å)", "energy_meV_per_magnetic_atom": 2.1}, {"order": "spins opposed in 1/4 of the Fe–Fe pairs at 2.84 Å, half at 4.02 Å and all at 10.33 Å", "energy_meV_per_magnetic_atom": 70}, {"order": "spins opposed in 1/4 of the Fe–Fe pairs at 2.84 Å, half at 4.02 Å and none at 10.33 Å", "energy_meV_per_magnetic_atom": 77}, {"order": "spins opposed in all of the Fe–Fe pairs at 2.84 Å, none at 4.02 Å and all at 10.33 Å", "energy_meV_per_magnetic_atom": 97}]}, "ground_state": {"method": "r²SCAN", "program": "dft", "energy_above_hull_meV_per_atom": 22}, "notes_on_the_results": {"notes": ["By their coarse meshes of k-points, the list's energies can be several meV off.", "The magnetic order is undecided, since the lowest states are too close to rank with confidence. One of them has a net moment of 3.6 μB per formula unit, and the values are for another. Spins are parallel out to 10.21 Å, and opposed in all of the Fe–Fe pairs at 10.38 Å and in all at 10.76 Å. The spins form alternating (001) layers, 10.4 Å apart.", "This is the lowest state found from ten collinear starts. The list's distances and energies, per Fe, are from rougher runs with fewer k-points, on the structure relaxed from parallel spins. With the two compared states relaxed and with the full k-points, this state lies 1.8 meV per Fe below parallel spins. The list leaves out further states, from +108 up."]}}